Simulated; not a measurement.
{"formula": "Ti2Ga", "space_group": "P6_3/mmc", "property": "relaxed structure and ground state", "method": {"name": "LDA", "program": "dft", "in_general": "The crystal is relaxed with density functional theory in a plane-wave PAW code, using LDA, the local density approximation, with spin. DFT starts from a learned potential's guess (PET-MAD or PET-OMat) where that lies near the starting structure, and from the starting structure too where the guess goes far. A few collinear magnetic orders are tried wherever a moment survives, and the relaxation keeps the starting symmetry unless such an order lowers it. All this is at 0 K, for perfectly ordered crystals, without zero-point energy, spin–orbit coupling, a Hubbard U or long-range dispersion forces.", "caveats": ["Its PAW files were made for PBE, and in tests two programs' LDA formation energies typically differed by 0.01 eV per atom, and by 0.02 in oxides."]}, "values": {"volume_Å3_per_atom": 15.04, "density_g_per_cm3": 6.09, "formation_energy_eV_per_atom": -0.452, "band_gap_eV": 0.0, "magnetic_order": "none"}, "structure": {"cell": {"a": 4.43, "c": 5.308}, "sites": [["Ti", "2a", 0, 0, 0], ["Ti", "2c", "1/3", "2/3", 0.25], ["Ga", "2d", "1/3", "2/3", 0.75]], "relaxed_in": "LDA", "starting_structure": "a measured one from the Crystallography Open Database", "before_relaxation": {"space_group": "P6_3/mmc", "cell": {"a": 4.51, "c": 5.5}, "sites": [["Ti", "2a", 0, 0, 0], ["Ti", "2c", "1/3", "2/3", 0.25], ["Ga", "2d", "1/3", "2/3", 0.75]]}}, "measured": ["Measured at an unlisted temperature: a = 4.510 Å and c = 5.500 Å (Poroshkovaya Metallurgiya, page 90, 1983; COD 1522382). The relaxed volume is 6.9% smaller."], "notes_on_the_results": {"notes": ["Relaxed Ti₂Ga: space group P6_3/mmc, 6 atoms in the primitive cell, 15.04 Å³ per atom, 6.09 g/cm³", "Neighbours: Ti1 has 8 Ti (2 at 2.65 and 6 at 2.88 Å) and 6 Ga at 2.88 Å. Ti2 has 5 Ga (3 at 2.56 and 2 at 2.65 Å) and 6 Ti at 2.88 Å. Ga has 11 Ti (3 at 2.56, 2 at 2.65 and 6 at 2.88 Å). The shortest Ga–Ga distance is 3.69 Å.", "Formation energy: −0.452 eV per atom, from ω-Ti (space group P6/mmm; LDA puts this form 24 meV per atom lower than hcp Ti) and α-Ga (space group Cmce).", "Magnetism: no moments. No lower state came from starting with parallel or opposed spins.", "Band gap (LDA): none, so it is a metal. The density of states at the Fermi level, averaged over about 0.1 eV, is 1.23 per eV per atom."]}, "run_times": {"this_calculation": ["LDA single point, 11 runs: from 3 s (6 atoms, 448 k-points, light settings) to 13 s (12 atoms, 224 k-points, spin-polarised, light settings) on 4 vCPUs (AMD EPYC), summing to 78 s.", "LDA relaxation (6 atoms, 567 k-points, 6 steps): 8 s on 4 vCPUs (AMD EPYC).", "LDA single point with band energies (6 atoms, 648 k-points, bands at 209 k-points): 6 s on 4 vCPUs (AMD EPYC).", "Together these used 6.1 vCPU-minutes."]}}